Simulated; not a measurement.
{"formula": "C10H15N5O6PbS2", "space_group": "P-1", "property": "orbital make-up of the electronic states", "method": {"name": "r²SCAN+rVV10, with Löwdin's projections of the states", "program": "our DFT code", "known_error": "In our tests on 61 crystals, our DFT code and VASP agreed within 0.05 eV on a centre and 1 point on a share nine times in ten, but another choice of orbitals often changes a share by 10 to 60% of itself, and typically moves a centre by 0.1 eV, or by 0.3 for an early metal's d and 0.7 for a metal's p."}, "notes": ["Our DFT code projects the states on free atoms' orbitals, made orthogonal by Löwdin's method, and our own script averages over energy, so counts and shares are approximate.", "A shell's centre is the mean energy of the middle 80% of its filled states, over all its element's atoms, and its marks are the means around their 10% and 90% points. Its count includes its share of the bonds, so a formally empty shell has one too.", "Energies are from the valence-band top, and states are counted down to −12 eV, or −17 for Pb 6s. A shell may have gaps between its marks, so its centre is a mean and needn't be a level. Weight in a distant band can pull a mark far out, and the centre too.", "The shares of the highest filled and the lowest empty state are means over any states that are degenerate with them. Those within 0.3 eV can differ, since a flatter band nearby can outweigh that state.", "The rest of the states lies in shells that aren't named, such as most elements' outer s, or in no orbital, as between the atoms.", "These states are calculated without spin–orbit coupling, which would split Pb 6p.", "The remaining notes are on the crystal's structure and ground state.", "In a crystal of molecules, the gap in r²SCAN+rVV10 was typically 35 to 45% narrower than by G₀W₀ in our tests."], "caution": "Some of these results are doubtful; see the notes after them.", "structure": {"cell": {"a": 8.902, "b": 9.696, "c": 10.596, "alpha": 76.69, "beta": 68.03, "gamma": 69.01}, "sites": [["Pb", "2i", 0.0399, 0.2298, 0.4226], ["C", "2i", 0.1468, 0.2392, 0.7099], ["C", "2i", 0.1675, 0.0958, 0.1269], ["C", "2i", 0.2346, 0.4014, 0.5342], ["C", "2i", 0.2566, 0.4799, 0.1813], ["C", "2i", 0.2565, 0.4531, 0.6335], ["C", "2i", 0.2678, 0.4628, 0.3917], ["C", "2i", 0.2904, 0.8991, 0.5139], ["C", "2i", 0.2827, 0.9906, 0.2072], ["C", "2i", 0.3475, 0.5692, 0.3302], ["C", "2i", 0.4038, 0.9652, 0.385], ["O", "2i", 0.0739, 0.2197, 0.1723], ["O", "2i", 0.1343, 0.9755, 0.5571], ["O", "2i", 0.1678, 0.0536, 0.0245], ["O", "2i", 0.2503, 0.6714, 0.8371], ["O", "2i", 0.3576, 0.7761, 0.5687], ["O", "2i", 0.4236, 0.8326, 0.8832], ["N", "2i", 0.0826, 0.1286, 0.7801], ["N", "2i", 0.1724, 0.2812, 0.5774], ["N", "2i", 0.2151, 0.4129, 0.308], ["N", "2i", 0.2229, 0.4559, 0.0775], ["N", "2i", 0.311, 0.0679, 0.2957], ["H", "2i", 0.0869, 0.0541, 0.7242], ["H", "2i", 0.0833, 0.0959, 0.8781], ["H", "2i", 0.1272, 0.7125, 0.8554], ["H", "2i", 0.1628, 0.3789, 0.094], ["H", "2i", 0.22, 0.9072, 0.2697], ["H", "2i", 0.2528, 0.516, -0.0155], ["H", "2i", 0.2947, 0.7043, 0.7388], ["H", "2i", 0.3063, 0.5428, 0.6235], ["H", "2i", 0.3339, 0.9096, 0.938], ["H", "2i", 0.3879, 0.1318, 0.233], ["H", "2i", 0.3631, 0.772, 0.8723], ["H", "2i", 0.4033, 0.6202, 0.3744], ["H", "2i", 0.4029, 0.931, 0.1357], ["H", "2i", 0.4615, 0.0283, 0.4164], ["H", "2i", 0.507, 0.8746, 0.3315], ["S", "2i", 0.2016, 0.3463, 0.788], ["S", "2i", 0.3633, 0.6079, 0.1596]], "relaxed_in": "r²SCAN+rVV10", "starting_structure": "a measured one from the Crystallography Open Database"}, "values": {"filled_shells": {"Pb 6s": {"electrons_per_atom": 1.9, "centre_eV": -6.51, "lower_mark_eV": -9.6, "upper_mark_eV": -1.7}, "Pb 6p": {"electrons_per_atom": 1.1, "centre_eV": -3.72, "lower_mark_eV": -8.0, "upper_mark_eV": -1.8}, "C 2p": {"electrons_per_atom": 2.4, "centre_eV": -6.37, "lower_mark_eV": -10.0, "upper_mark_eV": -2.2}, "O 2p": {"electrons_per_atom": 4.8, "centre_eV": -4.47, "lower_mark_eV": -8.5, "upper_mark_eV": -2.0}, "N 2p": {"electrons_per_atom": 3.8, "centre_eV": -5.78, "lower_mark_eV": -10.2, "upper_mark_eV": -1.7}, "H 1s": {"electrons_per_atom": 0.5, "centre_eV": -7.51, "lower_mark_eV": -10.2, "upper_mark_eV": -4.4}, "S 3p": {"electrons_per_atom": 3.8, "centre_eV": -4.33, "lower_mark_eV": -8.3, "upper_mark_eV": -1.8}}, "shares_within_0.3_eV_of_the_valence_band_top_percent": {"C 2p": 53, "N 2p": 26, "S 3p": 19, "the rest": 2}, "shares_within_0.3_eV_of_the_conduction_band_bottom_percent": {"C 2p": 67, "S 3p": 16, "N 2p": 5, "Pb 6p": 2, "H 1s": 1, "the rest": 9}, "shares_of_the_highest_filled_state_percent": {"C 2p": 51, "N 2p": 29, "S 3p": 18, "the rest": 2}, "shares_of_the_lowest_empty_state_percent": {"C 2p": 66, "S 3p": 18, "N 2p": 4, "Pb 6p": 2, "H 1s": 1, "the rest": 9}}, "ground_state": {"method": "r²SCAN+rVV10", "program": "our DFT code", "energy_above_hull_meV_per_atom": 166, "magnetic_order": "none"}, "notes_on_the_results": {"notes": ["What a shell has below the lowest energy that is counted, as in the 2s bands of N, O and F, is left out, so its count can be short. That limit may run through a band here, so the marks and centres of N 2p and H 1s may depend on it.", "The remaining notes are on the crystal's structure and ground state.", "Its volume ends 5% smaller than in the measured structure from which it began. The calculation leaves out thermal and zero-point expansion."]}, "run_times": {"this_property": ["Our DFT code, r²SCAN+rVV10 single point with density of states (78 atoms, 36 k-points, 294-point k-mesh for the density of states): 9.7 min on 16 vCPUs (Intel Xeon)."]}}